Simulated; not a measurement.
{"formula": "MgCd2Se3", "space_group": "Imm2", "property": "spin–orbit splittings at the band edges", "method": {"name": "r²SCAN with spin–orbit coupling", "program": "dft", "known_error": "In our tests on 11 semiconductors with no atom heavier than tellurium, r²SCAN's split-off energies were typically 5% under the measured ones (in Carrier and Wei, arXiv:cond-mat/0403409), while its gaps are usually too narrow, and its spin splittings have had only one test against measurement (Sakano et al., arXiv:1205.3005)."}, "notes": ["The bands, and so the gap, were made self-consistent with spin–orbit coupling, with no atom moved.", "The remaining notes are on the crystal's structure and ground state.", "The gap in r²SCAN+rVV10 is typically 20 to 30% too narrow, by our tests."], "values": {"r²SCAN_gap_without_the_coupling_eV": 1.74, "r²SCAN_gap_with_the_coupling_eV": 1.64, "valence_top_at": "Γ", "conduction_bottom_at": "Γ", "valence_split_off_energy_eV": 0.36, "valence_spin_splitting_meV": 0, "valence_spin_splitting_coefficient_α_eV_Å": 0.06, "conduction_spin_splitting_meV": 0, "conduction_spin_splitting_coefficient_α_eV_Å": "under 0.05"}, "structure": {"cell": {"a": 4.277, "b": 12.811, "c": 6.036}, "sites": [["Mg", "2a", 0, 0, 0], ["Cd", "4d", 0, 0.3343, 0.0033], ["Se", "2b", 0, 0.5, 0.2653], ["Se", "4d", 0, 0.1627, 0.2462]], "relaxed_in": "r²SCAN+rVV10", "starting_structure": "a calculated one from the Alexandria database"}, "ground_state": {"method": "r²SCAN+rVV10", "program": "dft", "energy_above_hull_meV_per_atom": 9, "magnetic_order": "none"}, "notes_on_the_results": {"notes": ["Without the coupling, the valence edge at Γ has three levels within 69 meV. With it, the second pair of levels there lies 39 meV lower than the first, and the third 379 meV lower. That fits one threefold level which the crystal field has split, with a split-off energy of 356 meV, though the levels' orbitals weren't examined.", "Without the coupling, the conduction edge isn't a threefold level that lies clear of the other bands, so it gets no split-off energy.", "Spins at the valence edge: the band's two branches lie within 1 meV of each other. Near Γ they part by 2αk, with a linear coefficient α of 0.06 eV Å along [1 0 0] and next to nothing across it. The spins keep mostly to one axis, along [0 1 0]. Their component along it makes up 99% of their squared length, with each direction of k weighted by its splitting squared.", "Spins at the conduction edge: the band's two branches lie within 1 meV of each other. Near Γ they have no splitting that is linear in k, or one with a coefficient under 0.05 eV Å."]}, "run_times": {"this_property": ["r²SCAN single point, 2 runs (6 atoms): 5 s (72 k-points) and 14 s (240 k-points) on 4 vCPUs (AMD EPYC).", "r²SCAN single point with band energies, 2 runs (6 atoms, 72 k-points): 8 s (bands at 4 k-points) and 22 s (bands at 78 k-points) on 4 vCPUs (AMD EPYC).", "r²SCAN+SOC single point with band energies (6 atoms, 72 k-points, with a search for the band edges): 68 s on 16 vCPUs (AMD EPYC).", "Together these used 21 vCPU-minutes."]}}